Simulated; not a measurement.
{"film": "amorphous In–Ga–Zn oxide (In:Ga:Zn = 3:1:2)", "defect": "one added H", "series": "Added H atoms in amorphous In–Ga–Zn oxide (In:Ga:Zn = 3:1:2), from site to site", "method": "Plane-wave PAW DFT in our DFT code, at the one k-point (¼, ¼, ¼) and at the film's own fixed lattice. r²SCAN found the structures, with the middle of a smooth cutoff at 330 eV in the searches and then at 540 eV. HSE06, DD-PBE0 and HISS are single points at those structures, at 510 eV. DD-PBE0 has 1/ε∞ = 0.26 of exact exchange, by the film's calculated ε∞, and HISS is a double range-separated hybrid. An even number of electrons was relaxed without spin, and then tested for a lower magnetic state in r²SCAN, but in the hybrids only at saddles with a narrow gap. \"HSE06, relaxed\" is no single point, but has each structure converged again in HSE06. At each charge DFT relaxed starting structures about the site, and for a full shell that stayed there a learned potential proposed more. The lowest form at the site was taken, which needn't be the lowest in the cell. Where hops were searched, it then settled, step by step, into any lower minimum that it reaches with its electrons kept, either over less than 0.2 eV or, if that minimum is no hop away, by a way no higher than its lowest hop. Values are for the settled form unless they say otherwise. H was searched throughout one sphere, of radius 3.5 Å about an O, so its forms lie at different places. At +1 it's a hydroxyl. At −1 it was searched as H⁻ on metal, and separately as a hydroxyl beside two electrons that metals trap within 4.2 Å of the H, and a level takes the lower of those in each method unless it says otherwise. That second search mostly began by drawing two metals together as the O between them made way. It had no learned potential, hops or settling, so how fast its form arises is unknown, and charge 0 wasn't started from it. A formation energy has the Fermi level at the conduction edge, counts O from ½O₂ and H from ½H₂ at rest, and has Kumagai and Oba's correction for a charge's images. A level (q/q′) is the Fermi level at which those charges tie. Levels are counted from the same method's conduction edge in the perfect cell, with its atoms at rest, so a negative one is in the gap and a positive one in the band. That edge is at Γ, from a 2×2×2 mesh. Electrons that spread over more than a quarter of the atoms are the band's, and give no value. Atoms' shares and charges, lengths and harmonic wavenumbers are r²SCAN's. A free energy adds the ideal gas and three modes for each atom that comes or goes, and no other change in the film's vibrations or edges. To see whether the glass itself had relaxed, each full shell's form was undone, with any missing O put back in the best of up to 25 holes. A form one hop away wasn't, and may include such a gain. It's the end of one of the lowest few hops, and others may end lower. In, Ga and Zn count as bonded to O within 2.65, 2.35 and 2.5 Å, and to H within 2.45, 2.2 and 2.25. A bond to O is broken or made if it passes that by 0.15 Å on both sides. Coordinates are in Å from the O, the vacant site, the H or the middle of two H.", "film's_making": "The film is modelled by 7 cubic, periodic and stoichiometric cells of 168 atoms, with no surface and no hydrogen of their own. A learned potential cooled each from a melt, at 10 K/ps from 1,900 to 700 K, at no pressure. 1 more of this film's cells was dropped for beginning to crystallise. r²SCAN relaxed the cells to zero pressure, though a cube keeps a shear stress of about 1 GPa, and aged them: it put a vacancy (neutral, and +2) or a proton at each O, or a hydride beside each metal atom, relaxed, undid that and relaxed again, and kept any form that was over 0.04 eV lower with no O–O or metal–metal bond. A wider search can still find lower ones. A sputtered or ALD film isn't made so, and its structure may differ.", "known_errors": "At 34 sites r²SCAN's search was repeated with twice the effort and another seed. Of their 60 forms, 49 kept their energy within 0.05 eV. Seven came out lower, by up to 0.4 eV (about 30% of r²SCAN's gap), and four higher, by up to 0.75. Forms in five compositions were relaxed again in cells eight times as large, in r²SCAN at the lower cutoff and with no new search. Some bare vacancies then gave their electrons to the band, and fell by 0.4 to 1.5 eV (30% of r²SCAN's gap or more), so the small cell can hold forms that a film wouldn't. They were all three neutral ones whose filled level lay within 0.3 eV of the conduction edge, three of 13 from there to 0.7, and seven of nine at +1 within 0.6, but none of 13 deeper forms. With electrons kept at the defect, 39 levels moved by 0.05 eV (root mean square; 4% of that gap), and 81 formation energies by 0.06, but 20 others, in which more than five atoms move over 0.5 Å, by 0.18 (15%). At the same structures, 16 r²SCAN levels differed in VASP by 0.04 eV, and 40 formation energies by 0.07 (root mean squares; 3 and 5% of the gap). From each method's conduction edge, 29 levels lay on average 0.57 eV higher in r²SCAN than in the RPA with G₀W₀'s edge, and 0.40 higher in HSE06 (19 and 14% of G₀W₀'s gap). DD-PBE0's and HISS's differed from the RPA's by 2 and 5% of it (root mean squares), though their gaps are 17% wider. Those tests were made before the hydroxyl was searched at −1. With about twice the starts its energy stayed within 0.05 eV at 17 of 24 sites, fell at six, by up to 0.3 eV (about 25% of r²SCAN's gap), and rose at one, by 0.4. A site then also starts from the whole cell's other minima, which lowered about one in eight, by a median of 0.3 eV and up to 1.2. Others may be missed by as much. In cells eight times as large, 20 forms with two electrons trapped beside one H were relaxed again too. Five of the nine whose filled level lay over r²SCAN's conduction edge or within 0.3 eV of it gave them to the band, but none of 11 deeper ones. With their electrons kept, their levels moved by 0.05 eV (root mean square; 3% of r²SCAN's gap). With the hydroxyl, 13 r²SCAN levels differed in VASP by 0.02 eV (2% of the gap), and 11 lay on average 0.57 eV over the RPA's, HSE06's 0.36 over, DD-PBE0's 0.04 under and HISS's 0.06 over (19, 12, 1 and 2% of G₀W₀'s gap). The correction for images puts its whole charge at the H, which by a model of two point charges lowers its level by about 0.02 eV.", "lab_check": "We found no measured thermodynamic level or formation energy of this defect in an amorphous film, so those and their trends with composition are unchecked. r²SCAN and HSE06 make H a shallow donor in crystalline ZnO, In₂O₃ and β-Ga₂O₃, as H or muonium is observed to be, while DD-PBE0 and HISS put its (+1/−1) level 0.3 eV under β-Ga₂O₃'s conduction edge. In dense amorphous InGaZnO₄ each method makes the lowest H⁺ stabler than the lowest H⁻ up to the conduction edge, in all eight cells, and in HSE06 no neutral atom was stable at any of 58 sites, as measured carriers and muons imply. A hydroxyl beside two trapped electrons, which was searched after that check, is stabler than the cell's lowest H⁺ at the edge in one of them in DD-PBE0 and HISS, and in none in r²SCAN or HSE06. With no bar set, H⁻'s filled level there (at the 50 or so sites where it stood out from the valence band) was on average 27% shallower in HSE06 than a measured state that grows with H but may be OH's, and 3 to 6% deeper in HISS and DD-PBE0. Five of hydrogen's harmonic wavenumbers in crystalline ZnO and In₂O₃ were 5.3% from measured ones in r²SCAN (root mean square, with the stretches' anharmonicity taken out), which just misses our bar of 5%. HSE06's gap of amorphous InGaZnO₄ is 21% under measured ones, and DD-PBE0's and HISS's are 8 to 9% over.", "cell": {"atoms": "In36 Ga12 Zn24 O96", "side_Å": 12.97, "film's_density_g/cm³": 6.19}, "site": "cell 1, site 154, an O that was chosen at random, apart from its cell's others", "cell's_gap_eV": {"r²SCAN": 0.98, "HSE06": 2.08, "DD-PBE0": 2.86, "HISS": 2.97, "HSE06, relaxed": 2.13}, "calculated_static_permittivity_in_the_correction": 13.9, "charges": [{"charge": "+1", "starting_structures": "60, of which 6 went to another place or bonding", "hydrogen_is": "a hydroxyl", "hydrogen": [{"nearest_O_Å": 1.046, "next_O_Å": 1.45, "between_those_O_Å": 2.49, "nearest_O's_metals": "Zn at 1.94 Å (4 O), In at 2.13 Å (6 O), In at 2.31 Å (5 O)", "Bader_charge_e": 0.62}], "from_the_chosen_site_Å": 3.28, "film's_change": {"furthest_move": "Zn by 1.02 Å", "move_over_0.5_Å": "3 Zn, 2 In and 7 O", "bonds_broken": "3 In–O, 1 Ga–O and 3 Zn–O", "bonds_made": "5 In–O and 4 Zn–O"}, "atoms_within_3.5_Å_xyz": "H 0.00 0.00 0.00; O 0.67 -0.14 -0.79; O -0.94 0.40 1.03; Zn 2.31 -0.04 0.26; Zn -2.33 0.16 -0.33; In -0.16 2.37 0.96; In 0.10 -1.97 -1.72; O -0.74 2.44 -1.03; O 1.90 1.69 1.06; O -1.89 -1.78 -0.94; In 0.35 1.43 -2.44; Zn -1.38 -0.61 2.59; O 0.06 -3.08 0.41; Ga -1.83 -2.91 0.52; O 0.32 -0.44 -3.44", "H's_wavenumbers_cm⁻¹": [2186, 1330, 1242], "formation_energy_eV": {"r²SCAN": -1.46, "HSE06": -1.26, "DD-PBE0": -0.93, "HISS": -0.93, "HSE06, relaxed": -1.23}, "of_which_the_images'_correction_in_r²SCAN_eV": 0.04}, {"charge": "0", "searched_without": "any start from the hydroxyl beside trapped electrons, which with one electron may be a form too, and the lowest", "starting_structures": "2, of which 1 trapped their charge elsewhere in the film and 1 gave electrons to the conduction band", "no_form": "r²SCAN found none here, and the hybrids weren't tried."}, {"charge": "−1", "searched_as": "H⁻ on metal", "starting_structures": "45, of which 7 went to another place or bonding and 12 gave electrons to the conduction band", "hydrogen_is": "H on metal", "hydrogen": [{"nearest_O_Å": 2.107, "its_metals": "In at 1.70 Å (5 O), Ga at 1.88 Å (4 O)", "Bader_charge_e": -0.35}], "from_the_chosen_site_Å": 2.33, "film's_change": {"furthest_move": "O by 1.26 Å", "move_over_0.5_Å": "1 O and 1 In", "bonds_broken": "1 In–O", "bonds_made": "1 Ga–O"}, "atoms_within_3.5_Å_xyz": "H 0.00 0.00 0.00; In -0.30 -1.67 0.05; Ga 1.54 0.95 0.50; O 0.23 2.08 -0.22; O -1.43 -0.81 2.03; O 2.57 -0.58 0.18; O 1.04 0.97 2.33; O 0.75 -1.72 -2.03; Zn -2.45 0.68 1.39; Ga -0.22 2.30 -1.99; O -2.99 0.62 -0.42; Ga 0.05 -0.43 3.16; O -2.06 -2.20 -1.19; O 0.94 -2.13 2.33; O -0.51 0.92 -3.13", "H's_wavenumbers_cm⁻¹": [1933, 756, 622], "highest_filled_Kohn–Sham_level_with_over_8%_on_H,_where_near_or_over_the_valence_edge_eV": {"r²SCAN": -0.95, "HSE06": -1.88, "DD-PBE0": -2.65, "HISS": -2.69, "HSE06, relaxed": -1.95}, "formation_energy_eV": {"r²SCAN": 1.6, "HSE06": 1.38, "DD-PBE0": 1.04, "HISS": 1.0, "HSE06, relaxed": 1.34}, "of_which_the_images'_correction_in_r²SCAN_eV": 0.11, "to_add_for_a_free_energy_eV": {"for its H, against 0.05 bar of H₂": {"100 °C": 0.32}}}, {"charge": "−1", "searched_as": "a hydroxyl beside two trapped electrons", "starting_structures": "100, of which 69 gave electrons to the conduction band, 6 trapped their charge elsewhere in the film and 1 went to another place or bonding", "hydrogen_is": "a hydroxyl", "hydrogen": [{"nearest_O_Å": 1.023, "next_O_Å": 1.51, "between_those_O_Å": 2.53, "nearest_O's_metals": "Zn at 1.94 Å (4 O), In at 2.13 Å (4 O)", "Bader_charge_e": 0.62}], "trapped_electrons": {"of_the_highest_filled_level": "In with 3 O has 20% (and gains 0.66 e), In with 4 O has 12% (and gains 0.38 e)", "closest_of_those_metals": "In–In at 2.67 Å, against 3.47 in the perfect film"}, "from_the_chosen_site_Å": 2.54, "film's_change": {"furthest_move": "In by 1.45 Å", "move_over_0.5_Å": "1 In, 1 Zn and 2 O", "bonds_broken": "4 In–O and 1 Zn–O", "bonds_made": "1 In–O and 1 Zn–O"}, "atoms_within_3.5_Å_xyz": "H 0.00 0.00 0.00; O -0.87 -0.51 -0.18; O 1.29 0.78 0.05; Zn -0.52 -2.00 -1.38; O 0.94 -0.81 -2.30; Zn -0.40 0.62 -2.52; Ga 2.38 -0.46 -1.00; Zn 0.59 2.54 -0.44; In -2.09 -0.69 1.56; Zn 1.95 1.07 1.90; O -2.17 1.39 -1.83; O 0.29 1.19 2.91; O -1.00 3.13 0.55; O 3.11 -1.10 0.67; Zn -2.70 2.05 -0.07; O 0.28 -2.90 1.84; O -2.58 1.31 1.91; O 0.27 2.49 -2.44", "H's_wavenumbers_cm⁻¹": [2550, 1295, 1019], "trapped_electrons'_Kohn–Sham_level_eV": {"r²SCAN": -0.12, "HSE06": -0.69, "DD-PBE0": -1.41, "HISS": -1.18, "HSE06, relaxed": -0.8}, "formation_energy_eV": {"r²SCAN": 1.29, "HSE06": 0.92, "DD-PBE0": 0.59, "HISS": 0.64, "HSE06, relaxed": 0.87}, "of_which_the_images'_correction_in_r²SCAN_eV": 0.1, "to_add_for_a_free_energy_eV": {"for its H, against 0.05 bar of H₂": {"100 °C": 0.42}}, "relaxed_at_+1,_in_r²SCAN_at_the_lower_cutoff": {"over_the_form_given_at_+1_eV": 1.9, "film's_furthest_atom_from_its_first_place_Å": 1.49}}], "level_(+1/−1)_from_the_conduction_edge_eV": {"r²SCAN": 1.37, "HSE06": 1.09, "DD-PBE0": 0.76, "HISS": 0.78, "HSE06, relaxed": 1.05}, "that_level_with_each_form_at_−1_eV": {"searched as H⁻ on metal": {"r²SCAN": 1.53, "HSE06": 1.32, "DD-PBE0": 0.98, "HISS": 0.96, "HSE06, relaxed": 1.29}, "searched as a hydroxyl beside two trapped electrons": {"r²SCAN": 1.37, "HSE06": 1.09, "DD-PBE0": 0.76, "HISS": 0.78, "HSE06, relaxed": 1.05}}, "stable_charge_at_the_conduction_edge,_before_any_hop": {"r²SCAN": "+1", "HSE06": "+1", "DD-PBE0": "+1", "HISS": "+1", "HSE06, relaxed": "+1"}, "those_methods_agree_on_it": true, "notes": ["In the second form at −1, in r²SCAN, the highest filled level lies over the conduction edge or within 0.3 eV of it, so in a larger cell the band may take its electrons.", "In the second form at −1, a start whose charge was trapped further off, and so doesn't count as this defect's, lay 0.2 eV lower in the search.", "In the second form at −1, the film doesn't go back once the defect is undone, but in r²SCAN stays 0.14 eV over where it began."], "note_on_the_runs": "A run of rough relaxations has up to four, with the time of all and the steps of the longest.", "run_times": ["rough r²SCAN relaxations of a search, in our DFT code, 33 runs (168 to 169 atoms): 64 to 577 s each on 8 vCPUs (AMD EPYC, Intel Xeon).", "relaxations with a learned potential, and not DFT, 2 runs (169 atoms): 4 s each on one shared H100.", "r²SCAN relaxation and single point, in our DFT code, 6 runs (168 to 169 atoms): 240 to 860 s each on 8 vCPUs (AMD EPYC, Intel Xeon).", "single points in HSE06, DD-PBE0, HISS, with the search for lower states, in our DFT code, 3 runs (168 to 169 atoms): 37 to 41 s each on one H200.", "HSE06 relaxation and single point, in our DFT code, 3 runs (168 to 169 atoms): 22 to 35 s each on one H200.", "r²SCAN force constants by finite differences, in our DFT code, 3 runs (169 atoms): 202 to 530 s each on 8 vCPUs (AMD EPYC, Intel Xeon).", "the molecule H₂ in each method, in our DFT code (2 atoms): 46 s on one H200.", "rough r²SCAN relaxations of a search, in our DFT code, 27 runs (168 to 169 atoms): 161 to 2,956 s each on 4 vCPUs (AMD EPYC, Intel Xeon).", "single points in HSE06, DD-PBE0, HISS, with the search for lower states, in our DFT code (169 atoms): 42 s on one H100.", "HSE06 relaxation and single point, in our DFT code (169 atoms): 28 s on one H100.", "rough r²SCAN relaxations of a search, in our DFT code (168 atoms): 13 s on one H200.", "r²SCAN relaxation and single point, in our DFT code (168 atoms): 13 s on one H200.", "single points in r²SCAN, HSE06, DD-PBE0, HISS, with the search for lower states, in our DFT code (168 atoms): 118 s on one H200.", "single points in HSE06, with the search for lower states, in our DFT code (168 atoms): 37 s on one H200."]}